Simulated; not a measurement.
{"formula": "Bi2(SeO4)(TeO3)2", "space_group": "C2/c", "property": "Bader charges", "method": {"name": "r²SCAN, with Bader's analysis of the density", "program": "our DFT code", "known_error": "In our tests on over 100 crystals, our DFT code's and VASP's mean charges of an element differed by 0.01 e in the median, and by about 0.3 e at most, in perchlorates, where our DFT code's match a calculation with all the electrons."}, "notes": ["Sites are numbered by element in the order of the structure's list, and are given only where an element's atoms differ by 0.05 e or more.", "A Bader charge is not an oxidation state: in a salt it's usually smaller, and in an alloy it also counts how the atoms share the space.", "Our own script averages the atoms' charges, and gives any maximum of the density on a bond between two like atoms of a non-metal or metalloid to those atoms.", "The values leave out spin–orbit coupling.", "The remaining notes are on the crystal's structure and ground state.", "With spin–orbit coupling a gap in r²SCAN is usually too narrow, so it needn't be nearer the real one than the gap without."], "caution": "The crystal's structure or ground state is in some doubt; see the notes after the results.", "values": {"mean_charges_e": {"Bi": 2.09, "Te": 2.4, "Se": 2.94, "O": -1.19}, "charges_of_unlike_sites_e": {"O1": -1.13, "O2": -1.15, "O3": -1.24, "O4": -1.21, "O5": -1.23}, "mean_basin_volumes_Å3": {"Bi": 18.4, "Te": 18.6, "Se": 8.4, "O": 15.1}}, "structure": {"cell": {"a": 16.073, "b": 7.671, "c": 8.178, "beta": 112.18}, "sites": [["Bi", "8f", 0.184, 0.1519, 0.1485], ["Te", "8f", 0.1165, 0.4293, 0.4641], ["Se", "4e", 0, 0.9019, 0.25], ["O", "8f", 0.0146, 0.2195, 0.9253], ["O", "8f", 0.0916, 0.0226, 0.309], ["O", "8f", 0.1302, 0.3753, 0.2495], ["O", "8f", 0.1954, 0.2711, 0.6201], ["O", "8f", 0.2012, 0.3857, 0.0039]], "relaxed_in": "r²SCAN", "starting_structure": "a measured one from the Crystallography Open Database"}, "ground_state": {"method": "r²SCAN", "program": "our DFT code", "energy_above_hull_meV_per_atom": 21, "magnetic_order": "none"}, "notes_on_the_results": {"notes": ["The remaining notes are on the crystal's structure and ground state.", "The ground state's band edges weren't searched for again with spin–orbit coupling, so its gap with that may be too wide.", "Without spin–orbit coupling, a wide gap in r²SCAN of an oxide of Bi is typically within about 10% of the measured edge of absorption."]}, "run_times": {"this_property": ["Our DFT code, r²SCAN single point with Bader charges (30 atoms, 100 k-points): 19 s on 16 vCPUs (AMD EPYC)."]}}